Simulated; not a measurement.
{"formula": "HfZrIr2Sb2", "space_group": "Pm", "property": "Bader charges", "method": {"name": "r²SCAN, with Bader's analysis of the density", "program": "our DFT code", "known_error": "In our tests on over 100 crystals, our DFT code's and VASP's mean charges of an element differed by 0.01 e in the median, and by about 0.3 e at most, in perchlorates, where our DFT code's match a calculation with all the electrons."}, "notes": ["Sites are numbered by element in the order of the structure's list, and are given only where an element's atoms differ by 0.05 e or more.", "A Bader charge is not an oxidation state: in a salt it's usually smaller, and in an alloy it also counts how the atoms share the space.", "Our own script averages the atoms' charges, and gives any maximum of the density on a bond between two like atoms of a non-metal or metalloid to those atoms.", "The values leave out spin–orbit coupling.", "The remaining notes are on the crystal's structure and ground state.", "The gap in r²SCAN is typically 20 to 30% too narrow, by our tests.", "With spin–orbit coupling a gap in r²SCAN is usually too narrow, so it needn't be nearer the real one than the gap without."], "caution": "The crystal's structure or ground state is in some doubt; see the notes after the results.", "structure": {"cell": {"a": 8.931, "b": 4.465, "c": 13.396, "beta": 109.47}, "sites": [["Hf", "1a", 0, 0, 0], ["Hf", "1a", 0.2498, 0, 0.5004], ["Hf", "1a", 0.4998, 0, 0], ["Hf", "1b", 0.1252, 0.5, 0.7504], ["Zr", "1a", 0.7504, 0, 0.5006], ["Zr", "1b", 0.3748, 0.5, 0.2501], ["Zr", "1b", 0.6252, 0.5, 0.7506], ["Zr", "1b", 0.8751, 0.5, 0.2501], ["Ir", "1a", 0.1876, 0, 0.8752], ["Ir", "1a", 0.4365, 0, 0.3758], ["Ir", "1a", 0.688, 0, 0.8764], ["Ir", "1a", 0.939, 0, 0.3758], ["Ir", "1b", 0.062, 0.5, 0.1239], ["Ir", "1b", 0.3111, 0.5, 0.625], ["Ir", "1b", 0.5617, 0.5, 0.124], ["Ir", "1b", 0.8143, 0.5, 0.6262], ["Sb", "1a", 0.1249, 0, 0.2499], ["Sb", "1a", 0.3745, 0, 0.7503], ["Sb", "1a", 0.6247, 0, 0.2499], ["Sb", "1a", 0.876, 0, 0.7509], ["Sb", "1b", 0.0008, 0.5, 0.5006], ["Sb", "1b", 0.2498, 0.5, 0.9996], ["Sb", "1b", 0.4996, 0.5, 0.5007], ["Sb", "1b", 0.75, 0.5, 0.0002]], "relaxed_in": "r²SCAN", "starting_structure": "a calculated one from the Open Quantum Materials Database"}, "values": {"mean_charges_e": {"Hf": 1.77, "Zr": 1.71, "Ir": -1.73, "Sb": -0.01}, "charges_of_unlike_sites_e": {"Ir1": -1.78, "Ir2": -1.71, "Ir3": -1.74, "Ir4": -1.71, "Ir5": -1.73, "Ir6": -1.75, "Ir7": -1.73, "Ir8": -1.71, "Sb1": -0.02, "Sb2": -0.01, "Sb3": -0.05, "Sb4": -0.01, "Sb5": 0.01, "Sb6": 0.01, "Sb7": -0.02, "Sb8": 0.02}, "mean_basin_volumes_Å3": {"Hf": 14.3, "Zr": 14.3, "Ir": 24.9, "Sb": 23.7}}, "ground_state": {"method": "r²SCAN", "program": "our DFT code", "energy_above_hull_meV_per_atom": 0, "magnetic_order": "none"}, "notes_on_the_results": {"notes": ["The remaining notes are on the crystal's structure and ground state.", "The ground state's band edges weren't searched for again with spin–orbit coupling, so its gap with that may be too wide."]}, "run_times": {"this_property": ["Our DFT code, r²SCAN single point with Bader charges (24 atoms, 72 k-points): 65 s on 16 vCPUs (AMD EPYC)."]}}